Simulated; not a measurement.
{"formula": "Pt3Si", "space_group": "C2/m", "property": "phonon-limited electrical resistivity", "method": {"name": "Harmonic phonons and their coupling to the electrons by linear response in PBEsol, with spin–orbit coupling, and then the Boltzmann equation, whose result our own script scales to the converged plasma energy", "program": "dft", "known_error": "In our tests on 16 heavy metals it gave 0.6 to 1.3 times the measured resistivities, and typically 0.85 times."}, "notes": ["The mesh of phonons stands for a supercell 11 Å wide. The electrons' smearing of 0.4 eV, with which the phonons were calculated, can hide a weak charge-density wave. For the sums over the Fermi surface, the phonons and their coupling were interpolated onto a much denser mesh.", "The resistivity that is given without an axis is the inverse of the conductivity's mean over directions, the mean free path is a mean too, and the plasma energy a root mean square.", "The wire is a square one along the best of three directions at right angles, whose walls scatter every electron diffusely. Wires in other directions may differ: in our two tests on cubic metals, they gave up to 7% more in NiAl, and about twice as much in ReO₃.", "In our tests on 19 superconductors, which were without spin–orbit coupling, λ in PBEsol missed the value inferred from experiment by a factor of 1.4 on average.", "It's in PBEsol since we don't run r²SCAN's linear response with spin–orbit coupling."], "caution": "Some of these results are doubtful; see the notes after them.", "values": {"resistivity_300K_microohm_cm": 37, "principal_resistivity_300K_microohm_cm": [26, 41, 50], "directions_of_principal_resistivity": ["at 4° to c", "along b", "at 47° to a"], "resistivity_rise_300K_percent_per_K": 0.35, "resistivity_77K_microohm_cm": 6.9, "resistivity_of_8nm_wire_along_best_of_three_axes_300K_microohm_cm": 110, "current_weighted_mean_free_path_300K_nm": 18, "drude_lifetime_300K_fs": 47, "electronic_thermal_conductivity_by_wiedemann_franz_300K_W_per_m_K": 20, "plasma_energy_eV": 1.7, "principal_plasma_energy_eV": [1.4, 1.6, 2.0], "directions_of_principal_plasma_energy": ["at 47° to a", "along b", "at 3° to c"], "root_mean_square_fermi_speed_1e6_m_per_s": 0.37, "states_of_both_spins_at_fermi_level_per_eV_per_atom": 0.12, "electron_phonon_coupling_lambda": 0.09, "transport_electron_phonon_coupling": 0.09, "phonon_energy_below_which_half_of_the_transport_coupling_lies_meV": 12, "phonon_energy_below_which_half_of_the_resistivity_at_77K_lies_meV": 11}, "structure": {"cell": {"a": 7.685, "b": 7.859, "c": 5.39, "beta": 132.98}, "sites": [["Pt", "4g", 0, 0.1827, 0], ["Pt", "4h", 0, 0.2741, 0.5], ["Pt", "4i", 0.2848, 0, 0.6418], ["Si", "4i", 0.2879, 0, 0.0794]], "relaxed_in": "r²SCAN", "starting_structure": "a calculated one from the Materials Project"}, "ground_state": {"method": "r²SCAN", "program": "dft", "energy_above_hull_meV_per_atom": 72, "magnetic_order": "none"}, "notes_on_the_results": {"notes": ["The values aren't for the structure given, but for the one to which it relaxes again in PBEsol without spin–orbit coupling, where its volume is 1.9% smaller.", "The density of states is averaged over much less than 0.1 eV, and a mean over that range differs from it.", "In μΩ cm, the resistivity is 1207 times the transport coupling, λ_tr, over the square of the plasma energy in eV, times 0.97 for how fully 300 K excites the phonons, and times 1.03 for the rest: the current favours the states that scatter least, and the bands change within kT of the Fermi level. The rise with temperature and the value at 77 K are by Ziman's formula, which at 77 K lay 10 to 80% above the full Boltzmann equation in our tests.", "The mean free path isn't scaled to the converged plasma energy, and its convergence with the mesh for the Fermi surface wasn't checked. With an eighth of the points on the mesh for the Fermi surface, the resistivity comes out 2% lower, and changes by up to 2% along single directions, and the wire's differs by 1%. The full mesh's density of states is within 3% of the converged one. The phonons' own mesh wasn't refined. At q = (0, 0, 0.5), q = (0.5, 0.5, −0.5) and q = (1, 0, −0.5) in the reciprocal axes of the cell that is given, where a distortion would double the primitive cell, the phonons are merely interpolated, so an instability there could be missed."]}, "run_times": {"this_property": ["PBEsol single point, 2 runs (8 atoms): 5 s (75 k-points) and 20 s (9×9×9 k-mesh) on 4 vCPUs (AMD EPYC).", "PBEsol relaxation (8 atoms, 7×7×7 k-mesh, 6 steps): 11 s on 16 vCPUs (AMD EPYC).", "PBEsol+SOC DFPT electron–phonon coupling with its ground state, Boltzmann resistivity and Eliashberg equations (8 atoms, 324 k-points, 12-point q-mesh, 6,144-point fine k- and q-mesh): 2.6 h on 60 vCPUs (Intel Xeon).", "Together these used 159 vCPU-hours."]}}